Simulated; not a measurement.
{"material": "amorphous BaO on SiGe₃", "family": "amorphous insulators on silicon, germanium and other cubic channels", "design": {"channel": "SiGe3", "host": "Ba", "guest": null, "share": 0.2, "nitrogen": 0}, "what": "one periodic stack of amorphous BaO and SiGe₃(001), with two interfaces", "formula": "Ba53Ge64O69Si24", "method": "A stack is periodic, with two abrupt interfaces on SiGe₃(001), and has no native oxide, interlayer, hydrogen or fixed charge. The insulator has just enough extra anions to take the electrons of the faces' cut bonds. The channel is an unstrained, ordered cell of eight atoms, and not a random alloy. The insulator was melted and quenched between the faces by the learned potential PET-MAD, with every mass set to 25 u, under restraints that keep the channel whole, its back bonds free of anions, the anions apart and the film unpolarised. Then r²SCAN relaxed it for up to about eight steps at one k-point, with the channel's inner planes held, and lined up the two sides by the potentials at their atoms. The insulator's edges are medians over 6 cells of the glass alone, which PET-MAD quenched and r²SCAN relaxed. They are from PBE0 with 1/ε∞ of exact exchange, in one snapshot of PET-MAD's zero-point and 300 K vibrations. The channel's edges are HSE06's at r²SCAN's lattice, with the valence edge raised as spin–orbit coupling raises r²SCAN's. The code is our DFT code, but for the channel's lattice and spin–orbit shift and the glass's ε∞, which are VASP's.", "check_against_measurements": {"summary": "This method failed its check, against internal photoemission from one group on 12 channels and photoemission from seven groups on silicon. Between channels, a change in the insulator's conduction edge over the channel's valence edge was 0.68 eV off (root mean square), where 0.5 was allowed and predicting no change gives 0.70. A change of insulator was 0.69 eV off for electrons, against 0.64, and 0.87 for holes, against 0.92. Without silica, both were about twice as far off as predicting no change. Against internal photoemission, the conduction edges of insulators other than silica lay 0.5 eV too low on silicon, on average, and 0.5 eV too high on germanium. Barriers for holes were 0.7 eV too high on average, and Al₂O₃'s and HfO₂'s on silicon 0.9 to 2.3 eV too high. Nine of the alloy channels weren't compared, SiGe among them. The channel's gap, which the barrier for electrons subtracts, is unchecked, as are the density, the permittivity and the bonds.", "properties": {}}, "caveats": ["The potential feels no long-range field, and it sets where the ions near the interface end up, and so the interface's dipole. Melting eight pairs again in r²SCAN moved their mean barriers by up to 0.7 eV, and the standard errors leave that out.", "A stack has a gap if r²SCAN gives it over 0.3 eV at its one k-point. The others are averaged in, and the mean is unsound if they are the majority.", "By our own rule, a cell is partly crystallised if its cations' strongest Bragg peak is over half a perfect crystal's. Glassy ones have 0.15 to 0.4 of it, and some lie between.", "The hybrid's gaps of these glasses can miss those of real films by about 2 eV either way. Silica's is 9.9 eV against a measured 8.9 (Afanas'ev and Stesmans, 2000)."], "this_stack": {"electron_barrier_ev": 1.632, "hole_barrier_ev": 1.247, "r2scan_gap_at_one_k_point_ev": 1.201}, "mean_of_all_stacks": {"electron_barrier_ev": 1.298, "hole_barrier_ev": 1.581, "percent_with_a_gap": 100.0}, "partly_crystallised": false, "strongest_bragg_peak_of_the_cations": 0.266, "mean_atom_of_the_channel_faces": {"bonds_to_insulator_anions": 2.0, "bonds_to_insulator_cations": 0.0, "bonds_along_the_face": 0.0, "share_with_under_four_bonds": 0.0}, "largest_force_left_ev_angstrom": 0.213, "quench_ps": 13.8, "structure_from_learned_potential": {"lattice_angstrom": [[11.229, 0.0, 0.0], [0.0, 11.229, 0.0], [0.0, 0.0, 39.232]], "sites_fractional": [["Ge", 0.9892, 0.9769, 0.3571], ["Ge", 0.2604, 0.271, 0.3555], ["Ge", 0.9861, 0.4868, 0.3609], ["Ge", 0.2721, 0.756, 0.3549], ["Ge", 0.478, 0.9892, 0.3595], ["Ge", 0.7754, 0.2598, 0.3555], ["Ge", 0.4868, 0.4858, 0.3584], ["Ge", 0.7552, 0.7731, 0.3568], ["Ge", 0.3674, 0.1225, 0.322], ["Ge", 0.3822, 0.6212, 0.3195], ["Ge", 0.8836, 0.1213, 0.3202], ["Ge", 0.8688, 0.6224, 0.3242], ["Si", 0.1258, 0.3871, 0.3217], ["Si", 0.1279, 0.8694, 0.3217], ["Si", 0.6287, 0.3748, 0.3232], ["Si", 0.6241, 0.8889, 0.3218], ["Si", 0.2458, 0.997, 0.2867], ["Si", 0.2498, 0.5019, 0.2859], ["Si", 0.7502, 0.0026, 0.2862], ["Si", 0.7476, 0.4986, 0.2875], ["Ge", 0.0071, 0.2549, 0.2865], ["Ge", 0.9989, 0.7466, 0.2875], ["Ge", 0.5014, 0.2496, 0.2878], ["Ge", 0.5071, 0.7553, 0.2864], ["Ge", 0.1264, 0.1236, 0.2504], ["Ge", 0.3736, 0.3764, 0.2504], ["Ge", 0.1264, 0.6236, 0.2504], ["Ge", 0.3736, 0.8764, 0.2504], ["Ge", 0.6264, 0.1236, 0.2504], ["Ge", 0.8736, 0.3764, 0.2504], ["Ge", 0.6264, 0.6236, 0.2504], ["Ge", 0.8736, 0.8764, 0.2504], ["Ge", 0.0014, 0.9986, 0.2139], ["Ge", 0.2486, 0.2514, 0.2139], ["Ge", 0.0014, 0.4986, 0.2139], ["Ge", 0.2486, 0.7514, 0.2139], ["Ge", 0.5014, 0.9986, 0.2139], ["Ge", 0.7486, 0.2514, 0.2139], ["Ge", 0.5014, 0.4986, 0.2139], ["Ge", 0.7486, 0.7514, 0.2139], ["Ge", 0.3736, 0.1236, 0.1781], ["Ge", 0.3736, 0.6236, 0.1781], ["Ge", 0.8736, 0.1236, 0.1781], ["Ge", 0.8736, 0.6236, 0.1781], ["Si", 0.1264, 0.3764, 0.1781], ["Si", 0.1264, 0.8764, 0.1781], ["Si", 0.6264, 0.3764, 0.1781], ["Si", 0.6264, 0.8764, 0.1781], ["Si", 0.2486, 0.9986, 0.1431], ["Si", 0.2486, 0.4986, 0.1431], ["Si", 0.7486, 0.9986, 0.1431], ["Si", 0.7486, 0.4986, 0.1431], ["Ge", 0.0014, 0.2514, 0.1431], ["Ge", 0.0014, 0.7514, 0.1431], ["Ge", 0.5014, 0.2514, 0.1431], ["Ge", 0.5014, 0.7514, 0.1431], ["Ge", 0.1264, 0.1236, 0.1073], ["Ge", 0.3736, 0.3764, 0.1073], ["Ge", 0.1264, 0.6236, 0.1073], ["Ge", 0.3736, 0.8764, 0.1073], ["Ge", 0.6264, 0.1236, 0.1073], ["Ge", 0.8736, 0.3764, 0.1073], ["Ge", 0.6264, 0.6236, 0.1073], ["Ge", 0.8736, 0.8764, 0.1073], ["Ge", 0.9999, 0.9993, 0.0702], ["Ge", 0.2507, 0.2484, 0.0705], ["Ge", 0.0005, 0.4998, 0.0695], ["Ge", 0.2478, 0.7515, 0.0691], ["Ge", 0.5017, 0.9992, 0.0697], ["Ge", 0.7468, 0.2532, 0.0686], ["Ge", 0.5009, 0.5, 0.0702], ["Ge", 0.7535, 0.7482, 0.0705], ["Ge", 0.3728, 0.1206, 0.0331], ["Ge", 0.3701, 0.6189, 0.0334], ["Ge", 0.8709, 0.1213, 0.0331], ["Ge", 0.8747, 0.6215, 0.0321], ["Si", 0.1301, 0.3771, 0.0354], ["Si", 0.1256, 0.8795, 0.0333], ["Si", 0.6262, 0.3838, 0.0325], ["Si", 0.633, 0.8769, 0.0359], ["Si", 0.2291, 0.0173, 0.998], ["Si", 0.2644, 0.4761, 0.9986], ["Si", 0.7678, 0.9758, 0.9985], ["Si", 0.7297, 0.5235, 0.9964], ["Ge", 0.0203, 0.2359, 0.0006], ["Ge", 0.9881, 0.7675, 0.9964], ["Ge", 0.4782, 0.2729, 0.9994], ["Ge", 0.5188, 0.737, 0.0022], ["Ba", 0.0935, 0.9922, 0.5135], ["O", 0.0222, 0.5267, 0.4031], ["O", 0.8555, 0.2478, 0.7471], ["Ba", 0.7236, 0.9747, 0.424], ["Ba", 0.7955, 0.5715, 0.4338], ["O", 0.2907, 0.3686, 0.7129], ["O", 0.9952, 0.5597, 0.7018], ["O", 0.4221, 0.5129, 0.8362], ["O", 0.633, 0.6294, 0.9879], ["O", 0.6631, 0.6017, 0.7331], ["Ba", 0.7031, 0.4176, 0.7657], ["Ba", 0.5117, 0.4804, 0.5076], ["O", 0.1461, 0.9317, 0.7147], ["O", 0.4282, 0.1417, 0.8823], ["Ba", 0.7436, 0.2518, 0.9419], ["O", 0.1344, 0.4056, 0.887], ["Ba", 0.5687, 0.2992, 0.423], ["O", 0.4772, 0.2894, 0.5419], ["Ba", 0.1458, 0.4602, 0.6616], ["O", 0.2656, 0.9665, 0.961], ["O", 0.3746, 0.8699, 0.3708], ["O", 0.2611, 0.6646, 0.6596], ["Ba", 0.6784, 0.9669, 0.6606], ["Ba", 0.6081, 0.7534, 0.5956], ["O", 0.2896, 0.5139, 0.4869], ["Ba", 0.538, 0.338, 0.8607], ["O", 0.3982, 0.2522, 0.4608], ["Ba", 0.9863, 0.2194, 0.4205], ["O", 0.991, 0.0443, 0.567], ["O", 0.5774, 0.754, 0.6632], ["Ba", 0.2888, 0.6444, 0.5928], ["O", 0.0865, 0.1985, 0.4765], ["Ba", 0.1108, 0.653, 0.5031], ["O", 0.1483, 0.7663, 0.5538], ["Ba", 0.2616, 0.2627, 0.9203], ["Ba", 0.8025, 0.2906, 0.6739], ["O", 0.5087, 0.0344, 0.4015], ["O", 0.1982, 0.2421, 0.3956], ["O", 0.7463, 0.954, 0.7196], ["Ba", 0.9424, 0.0471, 0.7135], ["O", 0.5049, 0.5892, 0.5635], ["O", 0.7149, 0.0183, 0.9623], ["O", 0.3945, 0.8495, 0.6001], ["Ba", 0.2697, 0.7429, 0.938], ["O", 0.7729, 0.0657, 0.4813], ["O", 0.2671, 0.14, 0.6351], ["Ba", 0.0635, 0.2033, 0.6131], ["O", 0.6001, 0.1709, 0.6275], ["O", 0.7846, 0.4826, 0.9605], ["O", 0.7314, 0.2206, 0.8827], ["Ba", 0.0376, 0.3829, 0.7412], ["O", 0.0316, 0.2591, 0.6797], ["Ba", 0.0645, 0.2529, 0.8364], ["O", 0.6891, 0.746, 0.3965], ["O", 0.8761, 0.3733, 0.3727], ["Ba", 0.8508, 0.2674, 0.5023], ["O", 0.983, 0.2671, 0.9577], ["Ba", 0.3313, 0.9645, 0.7611], ["Ba", 0.4895, 0.7371, 0.8477], ["Ba", 0.4658, 0.2497, 0.6759], ["O", 0.3863, 0.7477, 0.7312], ["O", 0.5163, 0.526, 0.4011], ["Ba", 0.0101, 0.4896, 0.9357], ["O", 0.0947, 0.4371, 0.5982], ["Ba", 0.5425, 0.1203, 0.5056], ["Ba", 0.2838, 0.0751, 0.4402], ["Ba", 0.774, 0.0981, 0.5838], ["O", 0.8754, 0.8713, 0.372], ["O", 0.0258, 0.7426, 0.9531], ["O", 0.2311, 0.1396, 0.7997], ["O", 0.4518, 0.0623, 0.7129], ["Ba", 0.212, 0.5601, 0.8451], ["O", 0.2927, 0.7727, 0.8761], ["Ba", 0.2585, 0.4613, 0.4259], ["Ba", 0.3832, 0.8364, 0.5218], ["Ba", 0.6378, 0.1299, 0.7523], ["O", 0.1401, 0.4181, 0.7997], ["O", 0.8811, 0.0504, 0.6455], ["O", 0.5031, 0.9102, 0.8048], ["Ba", 0.1606, 0.7129, 0.7187], ["Ba", 0.8963, 0.5181, 0.5864], ["Ba", 0.7959, 0.6402, 0.6763], ["O", 0.3571, 0.3724, 0.9862], ["Ba", 0.4113, 0.0725, 0.5882], ["O", 0.8692, 0.8773, 0.9862], ["Ba", 0.2878, 0.0073, 0.8517], ["O", 0.6157, 0.9635, 0.5538], ["O", 0.6145, 0.8725, 0.8896], ["O", 0.3825, 0.3665, 0.37], ["Ba", 0.712, 0.7738, 0.9349], ["O", 0.8437, 0.7426, 0.607], ["Ba", 0.6018, 0.3774, 0.5918], ["O", 0.1315, 0.1081, 0.8883], ["O", 0.5616, 0.8399, 0.4752], ["Ba", 0.6038, 0.804, 0.7484], ["Ba", 0.018, 0.8691, 0.6071], ["O", 0.2459, 0.6824, 0.3935], ["O", 0.7055, 0.3993, 0.467], ["Ba", 0.3446, 0.3298, 0.7801], ["Ba", 0.4633, 0.7494, 0.4249], ["O", 0.2065, 0.5316, 0.9651], ["Ba", 0.2144, 0.1427, 0.6958], ["O", 0.3194, 0.0508, 0.519], ["O", 0.9085, 0.719, 0.4697], ["O", 0.4899, 0.7905, 0.9608], ["Ba", 0.7501, 0.8593, 0.5092], ["O", 0.7658, 0.4654, 0.6366], ["O", 0.132, 0.1228, 0.9876], ["O", 0.567, 0.2577, 0.8034], ["O", 0.209, 0.8348, 0.4695], ["O", 0.79, 0.3184, 0.5609], ["Ba", 0.491, 0.0138, 0.9352], ["Ba", 0.06, 0.7846, 0.4229], ["Ba", 0.2607, 0.2918, 0.5138], ["Ba", 0.3725, 0.8628, 0.6659], ["O", 0.0408, 0.0123, 0.3983], ["O", 0.75, 0.1834, 0.3939], ["Ba", 0.4692, 0.5736, 0.6995], ["Ba", 0.6292, 0.0548, 0.8487], ["O", 0.5177, 0.2286, 0.9583], ["Ba", 0.0226, 0.0238, 0.9328], ["O", 0.615, 0.3207, 0.7157]]}, "structure_after_r2scan": {"lattice_angstrom": [[11.229, 0.0, 0.0], [0.0, 11.229, 0.0], [0.0, 0.0, 39.232]], "sites_fractional": [["Ge", 0.9888, 0.9779, 0.3563], ["Ge", 0.2568, 0.2666, 0.3544], ["Ge", 0.981, 0.4825, 0.3607], ["Ge", 0.27, 0.7568, 0.3549], ["Ge", 0.4714, 0.9844, 0.3593], ["Ge", 0.7703, 0.2569, 0.3559], ["Ge", 0.483, 0.4832, 0.3582], ["Ge", 0.7578, 0.7708, 0.3571], ["Ge", 0.3649, 0.1185, 0.3213], ["Ge", 0.3802, 0.6217, 0.3197], ["Ge", 0.8804, 0.1219, 0.3202], ["Ge", 0.8683, 0.6214, 0.3238], ["Si", 0.1241, 0.3856, 0.3215], ["Si", 0.1268, 0.8697, 0.3213], ["Si", 0.6262, 0.3737, 0.3234], ["Si", 0.6232, 0.8852, 0.3228], ["Si", 0.2442, 0.9954, 0.2858], ["Si", 0.2488, 0.5017, 0.2857], ["Si", 0.7482, 0.0007, 0.2863], ["Si", 0.7466, 0.4971, 0.2872], ["Ge", 0.0052, 0.2539, 0.2862], ["Ge", 0.9986, 0.7458, 0.287], ["Ge", 0.5001, 0.2484, 0.2876], ["Ge", 0.5063, 0.7543, 0.2864], ["Ge", 0.1264, 0.1236, 0.2504], ["Ge", 0.3736, 0.3764, 0.2504], ["Ge", 0.1264, 0.6236, 0.2504], ["Ge", 0.3736, 0.8764, 0.2504], ["Ge", 0.6264, 0.1236, 0.2504], ["Ge", 0.8736, 0.3764, 0.2504], ["Ge", 0.6264, 0.6236, 0.2504], ["Ge", 0.8736, 0.8764, 0.2504], ["Ge", 0.0014, 0.9986, 0.2139], ["Ge", 0.2486, 0.2514, 0.2139], ["Ge", 0.0014, 0.4986, 0.2139], ["Ge", 0.2486, 0.7514, 0.2139], ["Ge", 0.5014, 0.9986, 0.2139], ["Ge", 0.7486, 0.2514, 0.2139], ["Ge", 0.5014, 0.4986, 0.2139], ["Ge", 0.7486, 0.7514, 0.2139], ["Ge", 0.3736, 0.1236, 0.1781], ["Ge", 0.3736, 0.6236, 0.1781], ["Ge", 0.8736, 0.1236, 0.1781], ["Ge", 0.8736, 0.6236, 0.1781], ["Si", 0.1264, 0.3764, 0.1781], ["Si", 0.1264, 0.8764, 0.1781], ["Si", 0.6264, 0.3764, 0.1781], ["Si", 0.6264, 0.8764, 0.1781], ["Si", 0.2486, 0.9986, 0.1431], ["Si", 0.2486, 0.4986, 0.1431], ["Si", 0.7486, 0.9986, 0.1431], ["Si", 0.7486, 0.4986, 0.1431], ["Ge", 0.0014, 0.2514, 0.1431], ["Ge", 0.0014, 0.7514, 0.1431], ["Ge", 0.5014, 0.2514, 0.1431], ["Ge", 0.5014, 0.7514, 0.1431], ["Ge", 0.1264, 0.1236, 0.1073], ["Ge", 0.3736, 0.3764, 0.1073], ["Ge", 0.1264, 0.6236, 0.1073], ["Ge", 0.3736, 0.8764, 0.1073], ["Ge", 0.6264, 0.1236, 0.1073], ["Ge", 0.8736, 0.3764, 0.1073], ["Ge", 0.6264, 0.6236, 0.1073], ["Ge", 0.8736, 0.8764, 0.1073], ["Ge", 0.9989, 0.9997, 0.0708], ["Ge", 0.2509, 0.2486, 0.0707], ["Ge", 0.0002, 0.5006, 0.07], ["Ge", 0.2481, 0.7509, 0.0698], ["Ge", 0.5018, 0.9989, 0.0704], ["Ge", 0.746, 0.254, 0.0698], ["Ge", 0.5, 0.5009, 0.0706], ["Ge", 0.7527, 0.748, 0.071], ["Ge", 0.3743, 0.1204, 0.0337], ["Ge", 0.3702, 0.6208, 0.0335], ["Ge", 0.869, 0.1232, 0.0345], ["Ge", 0.8724, 0.6216, 0.0326], ["Si", 0.1306, 0.3795, 0.0359], ["Si", 0.125, 0.8787, 0.0347], ["Si", 0.6259, 0.3835, 0.0336], ["Si", 0.6324, 0.8763, 0.0366], ["Si", 0.2264, 0.0184, 0.0001], ["Si", 0.2676, 0.4755, 0.9989], ["Si", 0.7665, 0.9787, 1.0], ["Si", 0.7265, 0.5222, 0.997], ["Ge", 0.0182, 0.2374, 0.0027], ["Ge", 0.9849, 0.7705, 0.9981], ["Ge", 0.4818, 0.2716, 0.0002], ["Ge", 0.5194, 0.7382, 0.002], ["Ba", 0.0947, 0.9746, 0.5166], ["O", 0.0164, 0.5235, 0.4027], ["O", 0.8395, 0.2433, 0.7405], ["Ba", 0.6985, 0.9631, 0.4249], ["Ba", 0.7905, 0.5652, 0.435], ["O", 0.2513, 0.3571, 0.7141], ["O", 0.974, 0.5543, 0.7073], ["O", 0.4195, 0.5224, 0.8575], ["O", 0.632, 0.6293, 0.9878], ["O", 0.6463, 0.6175, 0.7332], ["Ba", 0.7062, 0.4302, 0.7592], ["Ba", 0.5098, 0.4719, 0.5076], ["O", 0.1286, 0.931, 0.7157], ["O", 0.4756, 0.169, 0.8811], ["Ba", 0.7461, 0.2469, 0.9397], ["O", 0.1251, 0.4428, 0.8864], ["Ba", 0.5613, 0.2949, 0.4235], ["O", 0.474, 0.2804, 0.5423], ["Ba", 0.1207, 0.4644, 0.6628], ["O", 0.2617, 0.9681, 0.9631], ["O", 0.3698, 0.8677, 0.3736], ["O", 0.2383, 0.6676, 0.6615], ["Ba", 0.6355, 0.9728, 0.6675], ["Ba", 0.5992, 0.7505, 0.5984], ["O", 0.3209, 0.5525, 0.4756], ["Ba", 0.5774, 0.3609, 0.8572], ["O", 0.392, 0.2363, 0.4609], ["Ba", 0.9771, 0.2109, 0.4214], ["O", 0.9738, 0.0367, 0.5684], ["O", 0.5555, 0.758, 0.6642], ["Ba", 0.2717, 0.6359, 0.5925], ["O", 0.0716, 0.2, 0.4782], ["Ba", 0.1238, 0.6516, 0.4978], ["O", 0.1678, 0.7644, 0.5471], ["Ba", 0.309, 0.3277, 0.9126], ["Ba", 0.7835, 0.2876, 0.6711], ["O", 0.4983, 0.0477, 0.3992], ["O", 0.1917, 0.2379, 0.394], ["O", 0.7208, 0.9586, 0.7259], ["Ba", 0.9164, 0.0391, 0.7125], ["O", 0.493, 0.5902, 0.5634], ["O", 0.7055, 0.0194, 0.9648], ["O", 0.3854, 0.8492, 0.6002], ["Ba", 0.2646, 0.7469, 0.9388], ["O", 0.763, 0.0606, 0.4809], ["O", 0.253, 0.1358, 0.6332], ["Ba", 0.0623, 0.2174, 0.6056], ["O", 0.5886, 0.18, 0.6297], ["O", 0.7798, 0.4745, 0.9617], ["O", 0.7882, 0.219, 0.88], ["Ba", 0.0294, 0.3753, 0.7428], ["O", 0.0119, 0.2574, 0.6695], ["Ba", 0.0609, 0.277, 0.8424], ["O", 0.7006, 0.7373, 0.397], ["O", 0.8729, 0.3689, 0.3726], ["Ba", 0.8466, 0.2558, 0.5047], ["O", 0.9778, 0.2668, 0.9602], ["Ba", 0.3093, 0.9701, 0.7585], ["Ba", 0.4851, 0.755, 0.8539], ["Ba", 0.4405, 0.257, 0.6752], ["O", 0.3664, 0.7534, 0.7357], ["O", 0.5086, 0.5216, 0.4007], ["Ba", 0.0072, 0.4913, 0.9382], ["O", 0.0989, 0.4518, 0.5972], ["Ba", 0.5365, 0.1066, 0.5042], ["Ba", 0.2776, 0.0599, 0.4345], ["Ba", 0.7582, 0.0889, 0.5868], ["O", 0.8751, 0.8739, 0.3711], ["O", 0.0214, 0.7318, 0.9561], ["O", 0.2266, 0.1514, 0.8005], ["O", 0.4344, 0.0686, 0.7119], ["Ba", 0.2127, 0.5821, 0.8445], ["O", 0.293, 0.8116, 0.8794], ["Ba", 0.2505, 0.4578, 0.4217], ["Ba", 0.3921, 0.8325, 0.5297], ["Ba", 0.6167, 0.1456, 0.7519], ["O", 0.1396, 0.4327, 0.8011], ["O", 0.8464, 0.0171, 0.6484], ["O", 0.4948, 0.9309, 0.8105], ["Ba", 0.1439, 0.7103, 0.7213], ["Ba", 0.8879, 0.5197, 0.587], ["Ba", 0.7837, 0.6474, 0.6764], ["O", 0.3621, 0.3725, 0.9877], ["Ba", 0.406, 0.0777, 0.5884], ["O", 0.8704, 0.8835, 0.9874], ["Ba", 0.315, 0.0404, 0.8499], ["O", 0.6045, 0.9516, 0.554], ["O", 0.623, 0.8875, 0.8915], ["O", 0.3793, 0.3615, 0.3686], ["Ba", 0.718, 0.786, 0.9369], ["O", 0.8372, 0.7318, 0.6085], ["Ba", 0.5958, 0.3776, 0.5916], ["O", 0.1767, 0.1603, 0.8918], ["O", 0.5599, 0.8529, 0.4736], ["Ba", 0.583, 0.8118, 0.7542], ["Ba", 0.9921, 0.8784, 0.6143], ["O", 0.2306, 0.6778, 0.3913], ["O", 0.6993, 0.3947, 0.4689], ["Ba", 0.3323, 0.3324, 0.7775], ["Ba", 0.4176, 0.7334, 0.4369], ["O", 0.2149, 0.5267, 0.964], ["Ba", 0.1841, 0.1426, 0.6918], ["O", 0.307, 0.0505, 0.5247], ["O", 0.9107, 0.7148, 0.4701], ["O", 0.4882, 0.7934, 0.9611], ["Ba", 0.7488, 0.8571, 0.5093], ["O", 0.7525, 0.4733, 0.6373], ["O", 0.1291, 0.1238, 0.9917], ["O", 0.568, 0.2978, 0.7999], ["O", 0.2114, 0.8376, 0.4626], ["O", 0.7926, 0.3101, 0.5651], ["Ba", 0.4816, 0.0205, 0.9342], ["Ba", 0.0449, 0.7815, 0.4207], ["Ba", 0.26, 0.2698, 0.5118], ["Ba", 0.3421, 0.8653, 0.6632], ["O", 0.0462, 0.0108, 0.3968], ["O", 0.7431, 0.1821, 0.3942], ["Ba", 0.458, 0.588, 0.6992], ["Ba", 0.6524, 0.0619, 0.8496], ["O", 0.5207, 0.2311, 0.9589], ["Ba", 0.0517, 0.0623, 0.9292], ["O", 0.5901, 0.3351, 0.7137]]}, "definitions": "The barrier for holes is the channel's valence edge less the insulator's, and that for electrons is the insulator's conduction edge less the channel's. By our own rule, the glass's valence edge passes over one filled level for every 20 anions, which in oxides usually puts it 0.2 to 0.7 eV under the highest, and with nitrogen can put it further. Its conduction edge passes over up to as many empty levels that are spread over fewer than ten atoms.", "run_times": ["r²SCAN and HSE06 on the channel's crystal in our DFT code (8 atoms): 227 s on 16 vCPUs (AMD EPYC).", "melt, quench and vibrations of the glass with PET-MAD, 6 runs (88 atoms): 935 to 1,506 s each on 4 vCPUs (AMD EPYC).", "r²SCAN relaxation of the glass in our DFT code, 6 runs (88 atoms): 201 to 2,735 s each on 16 vCPUs (AMD EPYC, Intel Xeon).", "levels of the glass in our DFT code, once with HSE06 and twice with dielectric-dependent PBE0, 6 runs (88 atoms): 299 to 526 s each on 16 vCPUs (AMD EPYC, Intel Xeon).", "melt and quench of the insulator on the channel with PET-MAD, 10 runs (210 atoms): 761 to 1,339 s each on 16 vCPUs (AMD EPYC, Intel Xeon).", "r²SCAN relaxation of the stack in our DFT code, 10 runs (210 atoms): 324 to 861 s each on 16 vCPUs (AMD EPYC, Intel Xeon)."]}